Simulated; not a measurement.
{"formula": "CsHgF3", "space_group": "Pm-3m", "property": "elastic stiffness", "method": {"name": "r²SCAN, from the stresses under strains of about 1% with the atoms relaxed, at 0 K", "program": "dft", "known_error": "In our tests of r²SCAN on semiconductors and insulators without moments, the bulk modulus was typically 6% from the measured one (167 crystals), and the shear modulus 4%, mostly too high (57)."}, "notes": ["The constants are the independent ones, in Voigt's notation.", "The first three moduli are a polycrystal's, as Hill's means of Reuss's and Voigt's bounds, and they give the sound speeds and the Debye temperature. The hydrostatic bulk modulus is a single crystal's, in the limit of zero pressure. The minimum conductivity is Cahill's estimate of what vibrations alone would carry in the same solid fully disordered, at high temperature, and isn't the crystal's.", "An elastically stable crystal can still have unstable vibrations.", "The values leave out spin–orbit coupling.", "The remaining notes are on the crystal's structure and ground state.", "The gap of a halide in r²SCAN is typically 25 to 35% too narrow, by our tests.", "With spin–orbit coupling a gap in r²SCAN is usually too narrow, so it needn't be nearer the real one than the gap without."], "structure": {"cell": {"a": 4.586}, "sites": [["Cs", "1a", 0, 0, 0], ["Hg", "1b", 0.5, 0.5, 0.5], ["F", "3c", 0, 0.5, 0.5]], "relaxed_in": "r²SCAN", "starting_structure": "a measured one from the Crystallography Open Database"}, "values": {"bulk_modulus_GPa": 60.3, "shear_modulus_GPa": 19.0, "young_modulus_GPa": 51.6, "poisson_ratio": 0.36, "elastically_stable": true, "elastic_constants_GPa": {"C11": 98.1, "C12": 41.3, "C44": 14.5}, "density_g_per_cm3": 6.72, "hydrostatic_bulk_modulus_GPa": 60.3, "bulk_modulus_bounds_GPa": [60.3, 60.3], "shear_modulus_bounds_GPa": [18.0, 20.1], "universal_anisotropy_index": 0.57, "bulk_over_shear_modulus": 3.17, "young_moduli_along_x_y_z_GPa": [73.6, 73.6, 73.6], "linear_compressibilities_along_x_y_z_per_TPa": [5.53, 5.53, 5.53], "longitudinal_sound_speed_km_per_s": 3.57, "transverse_sound_speed_km_per_s": 1.68, "mean_sound_speed_km_per_s": 1.89, "debye_temperature_K": 210, "minimum_lattice_thermal_conductivity_W_per_m_K": 0.54}, "ground_state": {"method": "r²SCAN", "program": "dft", "energy_above_hull_meV_per_atom": 0, "magnetic_order": "none"}, "run_times": {"this_property": ["r²SCAN relaxation in a fixed cell for the elastic constants, 2 runs (5 atoms, 256 k-points, 1 step): 7 to 13 s each on 4 vCPUs (AMD EPYC)."]}}